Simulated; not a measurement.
{"formula": "Li3ZrCl7", "space_group": "Cm", "property": "relaxed structure and formation energy", "method": {"name": "r²SCAN+rVV10", "program": "dft"}, "notes": ["A learned potential took the relaxation's first steps, and DFT finished it. No distortion of lower symmetry was looked for, except any that an order of spins or orbitals brings, so the crystal may be unstable against one.", "The hull is built from a list of measured and predicted phases of these elements, in the same method. Most of those were relaxed by a learned potential and then loosely by DFT, which in a few left the potential's cell as it was.", "In our tests the cohesive energies of 22 transition metals missed by 0.4 eV per atom on average, and a compound carries its elements' errors in proportion.", "A label such as Li1 counts that element's sites, in the structure's order.", "The formation energy is relative to bcc Li, ω-Zr (lower in r²SCAN+rVV10 than its usual form) and Cl₂ molecules.", "Our list of phases has no other structure of this formula, so none was compared.", "The gap of a halide in r²SCAN+rVV10 is typically 25 to 35% too narrow, by our tests."], "values": {"formation_energy_eV_per_atom": -2.095, "energy_above_hull_meV_per_atom": 65, "cohesive_energy_eV_per_atom": 3.92, "band_gap_eV": 3.69, "gap_is_direct": true, "least_direct_gap_eV": 3.69, "density_g_per_cm3": 2.01, "volume_Å3_per_atom": 27.01, "magnetic_order": "none", "dimensions_of_bonding": 3, "is_polar": true, "nearest_neighbours_Å": {"Li–Cl": 2.25, "Zr–Cl": 2.42}, "neighbours": {"Li1": "4 Cl (1 at 2.27 and 3 at 2.43 Å) [LiCl₄ tetrahedron, angles 103 to 114°]", "Li2": "4 Cl at 2.25 to 2.39 Å [LiCl₄ tetrahedron, angles 93 to 123°]", "Zr": "6 Cl (3 at 2.42, 1 at 2.54 and 2 at 2.56 Å) [ZrCl₆ octahedron, angles 85 to 96°]", "Cl1": "3 Li (2 at 2.25 and 1 at 2.27 Å)", "Cl2 and Cl4": "2 Li at 2.35 to 2.43 Å and 1 Zr at 2.54 to 2.56 Å", "Cl3 and Cl5": "1 Zr at 2.42 Å and 1 Li at 2.39 to 2.43 Å"}, "shortest_distances_of_other_pairs_Å": {"Li–Zr": 3.42, "Li–Li": 3.66}, "lowest_mixture_of_other_formulas": [{"formula": "Li2ZrCl6", "space_group": "P-31c", "share_of_atoms": 0.818, "formation_energy_eV_per_atom": -2.168, "structure_is_by_analogy": true}, {"formula": "LiCl", "space_group": "Fm-3m", "share_of_atoms": 0.182, "formation_energy_eV_per_atom": -2.126, "structure_is_from": "the Materials Project"}], "energy_above_that_mixture_meV_per_atom": 65}, "structure": {"cell": {"a": 12.584, "b": 7.516, "c": 6.292, "beta": 93.14}, "sites": [["Li", "2a", 0, 0, 0], ["Li", "4b", 0.0859, 0.2455, 0.4812], ["Zr", "2a", 0.6787, 0, 0.0813], ["Cl", "2a", -0.0004, 0, 0.3614], ["Cl", "2a", 0.5153, 0, 0.3012], ["Cl", "2a", 0.8203, 0, 0.8365], ["Cl", "4b", 0.078, 0.2663, 0.8528], ["Cl", "4b", 0.2499, 0.2633, 0.3065]], "relaxed_in": "r²SCAN+rVV10", "before_relaxation": {"source": "a calculated one from the Alexandria database", "space_group": "Cm", "cell": {"a": 13.034, "b": 7.697, "c": 6.43, "beta": 94.52}, "sites": [["Li", "2a", 0, 0, 0], ["Li", "4b", 0.0825, 0.2482, 0.4814], ["Zr", "2a", 0.6742, 0, 0.0842], ["Cl", "2a", 0.0024, 0, 0.3596], ["Cl", "2a", 0.515, 0, 0.2955], ["Cl", "2a", 0.8153, 0, 0.8583], ["Cl", "4b", 0.0764, 0.2682, 0.8535], ["Cl", "4b", 0.2428, 0.2687, 0.3121]]}}, "notes_on_the_results": {"notes": ["Through its 4 Cl, Li1 shares corners with 4 Li (Li–Cl–Li 108 to 111°) and 3 Zr. Through its 4 Cl, Li2 shares an edge with 1 Zr, and corners with 4 Li (Li–Cl–Li 108 to 111°) and 1 Zr. Through its 6 Cl, Zr shares edges with 2 Li, and corners with 5 Li.", "No moments survive from a start with parallel spins.", "The band gap is direct, at Γ."], "on_the_method": {"known_error": "On compounds with a large volume per atom in our tests, it missed measured formation enthalpies by 0.06 eV per atom and volumes by 1.7% on average. Its competing phases and elements may have used any of our builds. Put on one zero, their energies agreed within 0.13 meV per atom in nine of ten, but about one magnetic run in fifty ended in another state."}}, "run_times": {"relaxation_and_ground_state": ["The learned potential PET-MAD, first guess at the structure, which DFT may not use (11 atoms): 13 s on 4 vCPUs (AMD EPYC).", "r²SCAN+rVV10 single point (11 atoms, 30 k-points, spin-polarised): 23 s on 4 vCPUs (Intel Xeon).", "r²SCAN+rVV10 single point (11 atoms, 126 k-points): 7 s on 16 vCPUs (AMD EPYC).", "r²SCAN+rVV10 relaxation (11 atoms, 30 k-points, 6 steps): 9 s on 16 vCPUs (Intel Xeon).", "r²SCAN+rVV10 single point with band energies (11 atoms, 30 k-points, bands at 77 k-points): 14 s on 16 vCPUs (Intel Xeon).", "r²SCAN+rVV10 single point with band energies (11 atoms, 30 k-points, bands at 25 k-points): 22 s on 4 vCPUs (Intel Xeon).", "Together these used 12 vCPU-minutes."]}}